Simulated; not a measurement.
{"formula": "Ag3VTe4", "space_group": "P-43m", "property": "infrared spectrum", "method": {"name": "r²SCAN+rVV10, from the harmonic vibrations at Γ and the Born charges, with the response to a field in r²SCAN", "program": "dft", "known_error": "In our tests of r²SCAN on 200 measured infrared and Raman lines of 41 crystals, half of the frequencies were within 1.6% and nine in ten within 7%, soft ones worst, but no intensity was compared with a measurement."}, "notes": ["By symmetry, the optical modes are A1 + E, seen in Raman spectra alone; 4T2, seen in both Raman and infrared spectra; and 2T1, seen in neither.", "Only a few kinds of bond are examined in naming a mode's motion, so it may also stretch others.", "The lines are at their harmonic, transverse frequencies. Stability away from Γ wasn't calculated. Intensities are areas, averaged over directions and for a mole of the formula as it's written. A relative one has the largest as 100, and is null where symmetry forbids the line. Only the main shares of the kinetic energy are given.", "The values leave out spin–orbit coupling.", "The remaining notes are on the crystal's structure and ground state.", "r²SCAN+rVV10 puts Cu's and Ag's filled d levels too high, so such a compound's gap is typically 0.6 to 1.1 eV too narrow, and can close."], "caution": "Some of these results are doubtful; see the notes after them.", "values": {"infrared_active_lines": 4, "strongest_line_cm-1": 258, "its_intensity_km_per_mol": 83.5, "total_intensity_km_per_mol": 171, "highest_polar_longitudinal_frequency_cm-1": 259, "lines": [{"frequency_cm-1": 31, "symmetry": "T1", "relative_intensity": null, "raman_active": false, "kinetic_energy": "Ag 57%, Te 43%"}, {"frequency_cm-1": 73, "symmetry": "T2", "relative_intensity": 85, "raman_active": true, "kinetic_energy": "Te 57%, Ag 41%"}, {"frequency_cm-1": 126, "symmetry": "T2", "relative_intensity": 10, "raman_active": true, "kinetic_energy": "Ag 74%, Te 17%", "motion": "stretches Ag–Te"}, {"frequency_cm-1": 142, "symmetry": "E", "relative_intensity": null, "raman_active": true, "kinetic_energy": "Te 100%"}, {"frequency_cm-1": 147, "symmetry": "A1", "relative_intensity": null, "raman_active": true, "kinetic_energy": "Te 100%"}, {"frequency_cm-1": 160, "symmetry": "T1", "relative_intensity": null, "raman_active": false, "kinetic_energy": "Te 57%, Ag 43%", "motion": "stretches Ag–Te"}, {"frequency_cm-1": 164, "symmetry": "T2", "relative_intensity": 9, "raman_active": true, "kinetic_energy": "Te 53%, Ag 47%", "motion": "stretches Ag–Te"}, {"frequency_cm-1": 258, "symmetry": "T2", "relative_intensity": 100, "raman_active": true, "kinetic_energy": "V 83%, Te 15%", "motion": "stretches V–Te"}]}, "structure": {"cell": {"a": 6.316}, "sites": [["Ag", "3c", 0, 0.5, 0.5], ["V", "1b", 0.5, 0.5, 0.5], ["Te", "4e", 0.2602, 0.2602, 0.2602]], "relaxed_in": "r²SCAN+rVV10", "starting_structure": "a calculated one, made by putting other elements into a structure from the Materials Project or the Crystallography Open Database and relaxing it with the learned potential PET-OMat"}, "ground_state": {"method": "r²SCAN+rVV10", "program": "dft", "energy_above_hull_meV_per_atom": 105, "magnetic_order": "none"}, "notes_on_the_results": {"notes": ["The second strongest line, at 73 cm⁻¹, is 85% as strong as the strongest, so a small error could make them change places.", "The Born charges, as means over directions and each element's atoms, are 0.25 for Ag, 0.81 for V and −0.39 for Te. A line's dipole needn't follow from the mean Born charges, since their principal values run from −1.96 to 0.39 for Te. A flat surface's strongest phonon polariton, at which the permittivity is −1, lies at 259 cm⁻¹."]}, "run_times": {"this_property": ["r²SCAN+rVV10 finite-difference Γ-point phonons with their ground state (8 atoms, 5×5×5 k-mesh): 24 s on 16 vCPUs (AMD EPYC).", "r²SCAN DFPT permittivity and Born charges with their ground state (8 atoms, 5×5×5 k-mesh, further k-points of its own for the field's response): 22 s on 16 vCPUs (AMD EPYC).", "Together these used 12 vCPU-minutes."]}}